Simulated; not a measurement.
{"formula": "ZrB", "space_group": "Pnma", "property": "Bader charges", "method": {"name": "r²SCAN, with Bader's analysis of the density", "program": "our DFT code", "known_error": "In our tests on over 100 crystals, our DFT code's and VASP's mean charges of an element differed by 0.01 e in the median, and by about 0.3 e at most, in perchlorates, where our DFT code's match a calculation with all the electrons."}, "notes": ["A Bader charge is not an oxidation state: in a salt it's usually smaller, and in an alloy it also counts how the atoms share the space.", "Our own script averages the atoms' charges, and gives any maximum of the density on a bond between two like atoms of a non-metal or metalloid to those atoms.", "Electrons between the atoms, as in an electride, count as an atom's unless the density has a maximum there."], "caution": "The crystal's structure or ground state is in some doubt; see the notes after the results.", "structure": {"cell": {"a": 6.624, "b": 3.254, "c": 5.045}, "sites": [["Zr", "4c", 0.1776, 0.25, 0.1279], ["B", "4c", 0.0274, 0.25, 0.5881]], "relaxed_in": "r²SCAN", "starting_structure": "a calculated one from the Alexandria database"}, "values": {"mean_charges_e": {"Zr": 1.34, "B": -1.34}, "mean_basin_volumes_Å3": {"Zr": 14.5, "B": 12.7}}, "ground_state": {"method": "r²SCAN", "program": "our DFT code", "energy_above_hull_meV_per_atom": 60, "magnetic_order": "none"}, "notes_on_the_results": {"notes": ["The remaining notes are on the crystal's structure and ground state.", "Another structure of this formula, one from Alexandria in space group R-3m, lies 25 meV per atom below the crystal."]}, "run_times": {"this_property": ["Our DFT code, r²SCAN single point with Bader charges (8 atoms, 770 k-points): 24 s on 4 vCPUs (AMD EPYC)."]}}